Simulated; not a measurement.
{"formula": "PbZrO4", "space_group": "I4_1md", "property": "effective masses", "method": {"name": "r²SCAN without spin–orbit coupling or phonons, as the bare bands' conductivity masses, averaged over each edge's carriers at 300 K", "program": "The DFT code and BoltzTraP2 26.3.1"}, "notes": ["A carrier's mass is the harmonic mean over directions.", "The distance to the next band is the least at one k-point, among the states within 0.1 eV of the edge.", "Spin–orbit coupling on its heavy atoms can change the masses markedly.", "The remaining notes are on the crystal's structure and ground state.", "The gap in r²SCAN is typically 20 to 30% too narrow, by our tests."], "caution": "Some of these results are doubtful; see the notes after them.", "structure": {"cell": {"a": 6.94, "c": 6.709}, "sites": [["Pb", "4a", 0, 0, 0], ["Zr", "4a", 0, 0, 0.4937], ["O", "8b", 0, 0.3033, 0.5061], ["O", "8b", 0, 0.3074, 0.9905]], "relaxed_in": "r²SCAN", "starting_structure": "a calculated one from the Alexandria database"}, "values": {"electron_mass_mₑ": 0.31, "electron_masses_by_direction_mₑ": {"in the ab plane": 0.34, "along c": 0.26}, "electron_density_of_states_mass_mₑ": 0.3, "effective_density_of_conduction_states_at_300_K_per_cm3": 4.1e+18, "conduction_bottom_at": "Γ", "distance_to_the_next_conduction_band_eV": 0.95, "hole_mass_mₑ": 2.0, "hole_masses_by_direction_mₑ": {"in the ab plane": 2.0, "along c": 2.0}, "hole_density_of_states_mass_mₑ": 1.9, "effective_density_of_valence_states_at_300_K_per_cm3": 6.7e+19, "valence_top_at": "Γ", "distance_to_the_next_valence_band_eV": 0.4}, "ground_state": {"method": "r²SCAN", "program": "dft", "energy_above_hull_meV_per_atom": 67, "magnetic_order": "none"}, "notes_on_the_results": {"notes": ["The gap of these bands, 1.31 eV, is well under HSE06's with spin–orbit coupling, 2.30, so a light band's mass is probably too light.", "The remaining notes are on the crystal's structure and ground state.", "Another structure of this formula, one built by analogy with a form of ZrGeO₄, in space group I4_1/a, lies 20 meV per atom below the crystal."], "on_the_method": {"known_error": "These bands' gap is far from HSE06's, which our tests don't cover, and a light band's mass can then be off by a factor of two or more."}}, "run_times": {"this_property": ["r²SCAN single point with band energies, 4 runs (12 atoms, 4×4×4 k-mesh): from 14 s to 17 s (both of those: bands at 40 k-points) on 4 vCPUs (AMD EPYC), summing to 63 s.", "r²SCAN single point with band energies, 2 runs (12 atoms, 4×4×4 k-mesh, bands at 320 k-points): 14 to 20 s each on 16 vCPUs (AMD EPYC).", "BoltzTraP2, band interpolation and Boltzmann transport (12 atoms, 4 bands, 176 irreducible k-points): 10 s on 4 vCPUs (AMD EPYC).", "Together these used 14 vCPU-minutes."]}}